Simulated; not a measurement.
{"formula": "Rb2ReI2Br4", "space_group": "I4/m", "property": "a calculation that gave no result", "of": {"calculation": "magnetocrystalline anisotropy", "settings": {"functional": "r2SCAN", "self-consistent": false}}, "method": {"name": "magnetocrystalline anisotropy, for the crystal as relaxed in r²SCAN+rVV10", "program": "dft"}, "notes": ["The remaining notes are on the crystal's structure and ground state.", "Without a U, the gap in r²SCAN+rVV10 of a compound with moments on an open d shell can be several times too narrow.", "With spin–orbit coupling a gap in r²SCAN+rVV10 is usually too narrow, so it needn't be nearer the real one than the gap without.", "The magnetic orders were compared without spin–orbit coupling, which is strong on Re, and can change which is lowest.", "r²SCAN+rVV10 can choose the wrong magnetic order, or give one to a crystal that really has none."], "structure": {"cell": {"a": 7.528, "c": 10.949}, "sites": [["Rb", "4d", 0, 0.5, 0.25], ["Re", "2a", 0, 0, 0], ["I", "4e", 0, 0, 0.2498], ["Br", "8h", 0.2093, 0.2612, 0]], "relaxed_in": "r²SCAN+rVV10", "starting_structure": "a calculated one, made by putting other elements into a structure from the Materials Project or the Crystallography Open Database and relaxing it with the learned potential PET-OMat"}, "ground_state": {"method": "r²SCAN+rVV10", "program": "dft", "energy_above_hull_meV_per_atom": 9, "magnetic_order": "antiferromagnetic"}, "notes_on_the_results": {"notes": ["The anisotropy is not settled, since spin–orbit coupling cants the spins or mixes the levels too strongly for second variation to hold. Second variation gives K = −0.099 MJ/m³, which isn't given as a value. Spin–orbit coupling is added to the collinear state by second variation. In r²SCAN the spin moments within atomic spheres are Re ±1.97, Br ±0.04 μB. Without spin–orbit coupling, and on a rough k-mesh, the gap is about 1.8 eV. The finest k-mesh has 216 points, with 326 empty bands and a smearing of 0.05 eV."]}, "run_times": {"this_calculation": ["r²SCAN single point with force-theorem magnetic anisotropy, 2 runs (18 atoms, 3×3×3 k-mesh, spin-polarised): 69 s and 4.4 min (6×6×6 k-mesh for the non-self-consistent bands) on 16 vCPUs (Intel Xeon).", "pymatgen, Ewald sums of magnetic dipoles: 1 s on 4 vCPUs (AMD EPYC).", "Together these used 89 vCPU-minutes."]}}